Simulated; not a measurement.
{"formula": "RbTlCoBr4", "space_group": "P2_1/m", "property": "magnetic ground state among collinear orders", "method": {"name": "r²SCAN+U+rVV10 (U = 2.3 eV on Co)", "program": "dft", "known_error": "On oxides and halides with a U in our tests, it told rightly whether a magnet has a net moment or is an antiferromagnet in 158 of 184, missed measured ordered moments by 0.3 μB on average, and gave an order to 10 of 11 that really have none. Its competing phases and elements may have used any of our builds. Put on one zero, their energies agreed within 0.13 meV per atom in nine of ten, but about one magnetic run in fifty ended in another state."}, "notes": ["The moments are spins alone, and a site's is that within a sphere whose radius is about 0.4 of its atom's shortest bond.", "A label such as Br1 counts that element's sites, in the structure's order.", "The values with spin–orbit coupling rest on a further run, with no atom moved and the spins started along c. All the others leave it out.", "In our tests on five chlorides and bromides, the gap in r²SCAN with a U was up to 1.5 eV too narrow."], "caution": "Some of these results are doubtful; see the notes after them.", "structure": {"cell": {"a": 7.079, "b": 7.313, "c": 9.435, "beta": 109.57}, "sites": [["Rb", "2e", 0.1992, 0.25, 0.035], ["Tl", "2e", 0.2938, 0.25, 0.5829], ["Co", "2e", 0.7995, 0.25, 0.2226], ["Br", "2e", 0.5746, 0.25, 0.3641], ["Br", "2e", 0.6417, 0.25, 0.951], ["Br", "4f", 0.0255, -0.0059, 0.291]], "relaxed_in": "r²SCAN+U+rVV10 (U = 2.3 eV on Co)", "starting_structure": "a calculated one from the Alexandria database"}, "values": {"magnetic_order": "antiferromagnetic", "kind_of_order_is_decided_in_this_method": true, "net_moment_μB_per_formula_unit": 0.0, "site_moments_μB": {"Co": [2.58, -2.58], "Br1": [0.04, -0.04], "Br2": [0.04, -0.04], "Br3": [0.05, -0.05]}, "with_spin_orbit": {"sizes_of_spin_moments_μB": {"Co": 2.58}}, "without_it_on_the_same_k_points": {"sizes_of_spin_moments_μB": {"Co": 2.58}}, "list_of_orders": [{"order": "the ground state's order (spins opposed in half of the Co–Co pairs at 6.09 Å, half at 6.23 Å, half at 6.86 Å and none at 7.08 Å)", "energy_meV_per_magnetic_atom": -1.6}, {"order": "spins opposed in half of the Co–Co pairs at 6.09 Å, half at 6.23 Å, half at 6.86 Å and all at 7.08 Å", "energy_meV_per_magnetic_atom": -1.6}, {"order": "spins opposed in all of the Co–Co pairs at 6.09 Å, all at 6.23 Å, all at 6.86 Å and none at 7.08 Å", "energy_meV_per_magnetic_atom": -0.9}, {"order": "spins opposed in none of the Co–Co pairs at 6.09 Å, none at 6.23 Å, all at 6.86 Å and all at 7.08 Å", "energy_meV_per_magnetic_atom": -0.6}, {"order": "parallel spins", "energy_meV_per_magnetic_atom": 0}]}, "ground_state": {"method": "r²SCAN+U+rVV10", "program": "dft", "energy_above_hull_meV_per_atom": 8}, "notes_on_the_results": {"notes": ["By their coarse meshes of k-points, the list's energies can be several meV off.", "Spins are opposed in half of the Co–Co pairs at 6.09 Å and in half at 6.23 Å. The spins form alternating (011) layers, 5.6 Å apart. With its spins parallel, the net moment is 3.00 μB per formula unit, which counts the spin outside the spheres too.", "This is the lowest state found from 11 collinear starts. The list's distances and energies, per Co, are from rougher runs with fewer k-points, on the structure relaxed from parallel spins. With the full k-points, and relaxed only where that promised a gain, this state lies 1.6 meV per Co below parallel spins. Relaxing this order promised next to no gain, so its structure is the one to which the parallel start relaxed. The list leaves out further states, from −0.6 up.", "The electrons with a U may settle in several states, and this is the lowest that a search found in this cell."]}}